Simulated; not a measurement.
{"formula": "W2Rh3Zn", "space_group": "P4/mmm", "property": "Bader charges", "method": {"name": "r²SCAN, with Bader's analysis of the density", "program": "our DFT code", "known_error": "In our tests on over 100 crystals, our DFT code's and VASP's mean charges of an element differed by 0.01 e in the median, and by about 0.3 e at most, in perchlorates, where our DFT code's match a calculation with all the electrons."}, "notes": ["Sites are numbered by element in the order of the structure's list, and are given only where an element's atoms differ by 0.05 e or more.", "A Bader charge is not an oxidation state: in a salt it's usually smaller, and in an alloy it also counts how the atoms share the space.", "Our own script averages the atoms' charges, and gives any maximum of the density on a bond between two like atoms of a non-metal or metalloid to those atoms.", "Electrons between the atoms, as in an electride, count as an atom's unless the density has a maximum there.", "The values leave out spin–orbit coupling."], "values": {"mean_charges_e": {"W": 0.78, "Rh": -0.64, "Zn": 0.36}, "charges_of_unlike_sites_e": {"Rh1": -0.71, "Rh2": -0.6}, "mean_basin_volumes_Å3": {"W": 13.8, "Rh": 15.5, "Zn": 11.0}}, "structure": {"cell": {"a": 2.781, "c": 11.019}, "sites": [["W", "2g", 0, 0, 0.1755], ["Rh", "1c", 0.5, 0.5, 0], ["Rh", "2h", 0.5, 0.5, 0.3413], ["Zn", "1b", 0, 0, 0.5]], "relaxed_in": "r²SCAN", "starting_structure": "a calculated one from the Alexandria database"}, "ground_state": {"method": "r²SCAN", "program": "our DFT code", "energy_above_hull_meV_per_atom": 19, "magnetic_order": "none"}, "run_times": {"this_property": ["Our DFT code, r²SCAN single point with Bader charges (6 atoms, 972 k-points): 18 s on 4 vCPUs (AMD EPYC)."]}}